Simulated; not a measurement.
{"formula": "PbV4Se8", "space_group": "C2/m", "property": "relaxed structure and formation energy", "method": {"name": "r²SCAN", "program": "our DFT code", "known_error": "On magnetic metals in our tests, it missed measured formation enthalpies by 0.08 eV per atom and volumes by 2% on average. Its competing phases and elements may have used any of our builds. Put on one zero, their energies agreed within 0.13 meV per atom in nine of ten, but about one magnetic run in fifty ended in another state."}, "notes": ["A learned potential took the relaxation's first steps, and DFT finished it. No distortion of lower symmetry was looked for, except any that an order of spins or orbitals brings, so the crystal may be unstable against one.", "The values with spin–orbit coupling rest on a further run, with no atom moved and the spins started along c. All the others leave it out. In our tests on six compounds, our DFT code and VASP differed by 0.01 eV per atom on average in the coupling's effect on the formation energy.", "The hull is built from a list of measured and predicted phases of these elements, in the same method. Most of those were relaxed by a learned potential and then loosely by DFT, which in a few left the potential's cell as it was.", "In our tests the cohesive energies of 22 transition metals missed by 0.4 eV per atom on average, and a compound carries its elements' errors in proportion.", "Without spin–orbit coupling, which lowers free atoms of Tl, Pb, Bi and Po, the cohesive energy is too high.", "The states at the Fermi level are averaged over about 0.1 eV.", "A label such as V1 counts that element's sites, in the structure's order.", "Through its 6 Se, Pb shares faces with 2 V, and corners with 12 V. Through its 6 Se, V1 shares edges with 6 V, and corners with 4 Pb. Through its 6 Se, V2 shares a face with 1 Pb, edges with 6 V, and corners with 2 Pb.", "The formation energy is relative to fcc Pb, bcc V and trigonal Se.", "Without a U, r²SCAN can turn an insulating sulfide or selenide with moments into a metal, as r²SCAN did GaV₄S₈ in our tests, though most such metals had no gap in HSE06 either.", "r²SCAN can give a metal moments that are too large, or that the real one lacks, and can choose the wrong order."], "caution": "Some of these results are doubtful; see the notes after them.", "structure": {"cell": {"a": 12.251, "b": 7.141, "c": 9.276, "beta": 128.81}, "sites": [["Pb", "2a", 0, 0, 0], ["V", "4h", 0, 0.2826, 0.5], ["V", "4i", 0.2742, 0, 0.5036], ["Se", "4i", 0.007, 0, 0.3308], ["Se", "4i", 0.4689, 0, 0.2686], ["Se", "8j", 0.2367, 0.2547, 0.2957]], "relaxed_in": "r²SCAN", "before_relaxation": {"source": "a calculated one from the Alexandria database", "space_group": "C2/m", "cell": {"a": 12.257, "b": 7.116, "c": 9.322, "beta": 128.34}, "sites": [["Pb", "2a", 0, 0, 0], ["V", "4h", 0, 0.2844, 0.5], ["V", "4i", 0.2756, 0, 0.5037], ["Se", "4i", 0.0093, 0, 0.334], ["Se", "4i", 0.4688, 0, 0.2675], ["Se", "8j", 0.2377, 0.2566, 0.2962]]}}, "values": {"formation_energy_eV_per_atom": -0.866, "energy_above_hull_meV_per_atom": 24, "cohesive_energy_eV_per_atom": 4.08, "band_gap_eV": 0.0, "states_at_fermi_level_per_eV_per_atom": 0.37, "unenhanced_sommerfeld_coefficient_mJ_per_K2_per_mol_of_atoms": 0.87, "density_g_per_cm3": 5.48, "volume_Å3_per_atom": 24.32, "magnetic_order": "ferromagnetic", "kind_of_order_is_decided_in_this_method": false, "net_moment_μB_per_formula_unit": 6.0, "formation_energy_with_spin_orbit_eV_per_atom": -0.849, "band_gap_with_spin_orbit_eV": 0.0, "states_at_fermi_level_with_spin_orbit_per_eV_per_atom": 0.38, "dimensions_of_bonding": 3, "is_polar": false, "nearest_neighbours_Å": {"V–Se": 2.46, "Pb–Se": 3.02}, "neighbours": {"Pb": "6 Se (2 at 3.02 and 4 at 3.04 Å)", "V1": "6 Se (2 at 2.48, 2 at 2.53 and 2 at 2.59 Å) and 3 V (1 at 3.10 and 2 at 3.19 Å) [VSe₆ octahedron, angles 78 to 102°]", "V2": "6 Se at 2.46 to 2.62 Å and 2 V at 3.19 Å [VSe₆ octahedron, angles 80 to 100°]", "Se1": "3 V at 2.59 Å and 1 Pb at 3.02 Å", "Se2": "3 V (1 at 2.46 and 2 at 2.48 Å)", "Se3": "3 V (1 at 2.48, 1 at 2.53 and 1 at 2.62 Å) and 1 Pb at 3.04 Å"}, "shortest_distances_of_other_pairs_Å": {"Pb–V": 3.67}, "lowest_mixture_of_other_formulas": [{"formula": "V5Se8", "space_group": "C2/m", "share_of_atoms": 0.759, "formation_energy_eV_per_atom": -0.98, "structure_is_from": "the Materials Project"}, {"formula": "PbSe", "space_group": "Fm-3m", "share_of_atoms": 0.154, "formation_energy_eV_per_atom": -0.676, "structure_is_from": "the Materials Project"}, {"formula": "V2Se9", "space_group": "C2/c", "share_of_atoms": 0.087, "formation_energy_eV_per_atom": -0.478, "structure_is_from": "the Materials Project"}], "energy_above_that_mixture_meV_per_atom": 24}, "notes_on_the_results": {"notes": ["Another state ties with parallel spins, which are shown by convention.", "Learned potentials relaxed some other structures of this formula and put them higher, and DFT didn't calculate them, so one may still be lower. The nearest is in space group F-43m, and is estimated to lie about 50 meV per atom higher.", "The relaxed crystal is itself among the listed phases, one from Alexandria.", "The magnetic order is undecided, since the lowest states are too close to rank with confidence."]}, "run_times": {"relaxation_and_ground_state": ["The learned potential PET-OMat, first guess at the structure, which DFT may not use (13 atoms): 9 s on 4 vCPUs (Intel Xeon).", "Our DFT code, r²SCAN single point, 2 runs (13 atoms): 25 s (100 k-points, light settings) and 46 s (36 k-points, spin-polarised) on 4 vCPUs (Intel Xeon).", "Our DFT code, r²SCAN single point, 27 runs (spin-polarised): from 8 s (13 atoms, 100 k-points, light settings) to 1.7 min (26 atoms, 147 k-points) on 16 vCPUs (Intel Xeon), summing to 16 min.", "Our DFT code, r²SCAN relaxation, 2 runs (spin-polarised): 49 s (13 atoms, 135 k-points, 7 steps) and 1.8 min (26 atoms, 147 k-points, 5 steps) on 16 vCPUs (Intel Xeon).", "Our DFT code, r²SCAN single point with band energies, 3 runs (13 atoms, 294 k-points, spin-polarised): from 46 s (bands at 15 k-points) to 55 s (bands at 22 k-points) on 16 vCPUs, summing to 2.6 min.", "Our DFT code, r²SCAN single point with density of states (13 atoms, 60 k-points, 480-point k-mesh for the density of states, spin-polarised): 43 s on 16 vCPUs (Intel Xeon).", "Our DFT code, r²SCAN+SOC single point with density of states (13 atoms, 60 k-points, 480-point k-mesh for the density of states): 1.8 min on 16 vCPUs (Intel Xeon).", "Together these used 6.4 vCPU-hours."]}}